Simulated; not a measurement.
{"formula": "LiFe3Cl8", "space_group": "C2/m", "property": "effective masses", "method": {"name": "r²SCAN+U+rVV10 without spin–orbit coupling or phonons, as the bare bands' conductivity masses, averaged over each edge's carriers at 300 K", "program": "The DFT code and BoltzTraP2 26.3.1"}, "notes": ["The layers lie in the ab plane.", "A carrier's mass is the harmonic mean over directions.", "The distance to the next band is the least at one k-point, among the states within 0.1 eV of the edge.", "The moments are held in their order, which a real crystal may have lost at 300 K. Another order, even of nearly the same energy, can halve or double a heavy mass.", "Values are capped at 50 mₑ. A heavier mass is only rough, and the interpolation's noise can make it far too light.", "These masses can depend strongly on the U, and with the same U two codes differed by a quarter in one of our tests. Real carriers in such a crystal may hop as small polarons, which are left out.", "The remaining notes are on the crystal's structure and ground state.", "In our tests on five chlorides and bromides, the gap in r²SCAN with a U was up to 1.5 eV too narrow.", "r²SCAN+U+rVV10 can choose the wrong magnetic order, or give one to a crystal that really has none."], "caution": "Some of these results are doubtful; see the notes after them.", "structure": {"cell": {"a": 12.4, "b": 7.126, "c": 7.084, "beta": 125.23}, "sites": [["Li", "2a", 0, 0, 0], ["Fe", "2b", 0, 0.5, 0], ["Fe", "4e", 0.25, 0.25, 0], ["Cl", "4i", 0.2472, 0, 0.2287], ["Cl", "4i", 0.2594, 0, 0.756], ["Cl", "8j", 0.0038, 0.2618, 0.7658]], "relaxed_in": "r²SCAN+U+rVV10 (U = 2.5 eV on Fe)", "starting_structure": "a guess, made by putting other elements into another crystal's structure, and relaxing or resizing it with learned potentials"}, "values": {"electron_mass_mₑ": 16, "electron_masses_by_direction_mₑ": {"along a": 7.9, "along b": 17, "normal to the ab plane": "over 50"}, "electron_mass_within_layers_mₑ": 11, "electron_density_of_states_mass_mₑ": 18, "effective_density_of_conduction_states_at_300_K_per_cm3": 1.9e+21, "distance_to_the_next_conduction_band_of_its_spin_eV": 0.0, "hole_mass_mₑ": 6.0, "hole_masses_by_direction_mₑ": {"along a": 2.7, "along b": 7.8, "normal to the ab plane": "over 50"}, "hole_mass_within_layers_mₑ": 4.0, "hole_density_of_states_mass_mₑ": 6.1, "effective_density_of_valence_states_at_300_K_per_cm3": 3.8e+20, "distance_to_the_next_valence_band_of_its_spin_eV": 0.12}, "ground_state": {"method": "r²SCAN+U+rVV10", "program": "dft", "energy_above_hull_meV_per_atom": 0, "magnetic_order": "antiferromagnetic"}, "notes_on_the_results": {"notes": ["Electrons: 7.94 mₑ along a, 17.1 along b and 1700 normal to the ab plane, with a harmonic mean of 16.2. Within the layers the mass runs from 7.94 mₑ along a to 17.1 along b, with a harmonic mean of 10.8. Their density-of-states mass, with all bands and valleys, is 17.8 mₑ. At the edge's own wavevector, the next band of its spin lies 0.08 eV higher. Among the states within 0.1 eV of the edge, that vertical distance falls to zero.", "Holes: 2.67 mₑ along a, 7.77 along b and 690 normal to the ab plane, with a harmonic mean of 5.95. Within the layers the mass runs from 2.67 mₑ along a to 7.77 along b, with a harmonic mean of 3.98. Their density-of-states mass, with all bands and valleys, is 6.07 mₑ. At the edge's own wavevector, the next band of its spin lies 0.16 eV lower. Among the states within 0.1 eV of the edge, that vertical distance falls to about 0.12 eV.", "HSE06 puts a band edge in another valley, so the masses may differ from these.", "The magnetic cell is twice as large as the crystal's primitive cell. That folds the bands, so the next band can be the same one, brought from another wavevector."], "on_the_method": {"known_error": "We have no test on magnets or on bands as narrow as its electrons' and holes', whose masses depend strongly on the functional and the U, and whose real carriers often hop as small polarons."}}, "run_times": {"this_property": ["r²SCAN+U+rVV10 single point with band energies, 5 runs (24 atoms, 81 k-points, spin-polarised): from 46 s (bands at 34 k-points) to 2.2 min (bands at 320 k-points) on 16 vCPUs (Intel Xeon), summing to 7.7 min.", "BoltzTraP2, band interpolation and Boltzmann transport (24 atoms, 14 bands, 300 irreducible k-points): 4 s on 4 vCPUs (AMD EPYC).", "Together these used 2.0 vCPU-hours."]}}